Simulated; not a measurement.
{"formula": "TlSn2Cl6", "space_group": "C2/m", "property": "relaxed structure and formation energy", "method": {"name": "r²SCAN+rVV10", "program": "our DFT code", "known_error": "On layered crystals in our tests, it missed measured formation enthalpies by 0.08 eV per atom and volumes by 1.9% on average. Its competing phases and elements may have used any of our builds. Put on one zero, their energies agreed within 0.13 meV per atom in nine of ten, but about one magnetic run in fifty ended in another state."}, "notes": ["The values with spin–orbit coupling rest on a further run, with no atom moved. All the others leave it out. In our tests on six compounds, our DFT code and VASP differed by 0.01 eV per atom on average in the coupling's effect on the formation energy.", "The hull is built from a list of measured and predicted phases of these elements, in the same method. Most of those were relaxed by a learned potential and then loosely by DFT, which in a few left the potential's cell as it was.", "Without spin–orbit coupling, which lowers free atoms of Tl, Pb, Bi and Po, the cohesive energy is too high.", "The states at the Fermi level are averaged over about 0.1 eV.", "A label such as Cl1 counts that element's sites, in the structure's order.", "The formation energy is relative to hcp Tl, grey Sn and Cl₂ molecules.", "Our list of phases has no other structure of this formula, so none was compared."], "caution": "Some of these results are doubtful; see the notes after them.", "values": {"formation_energy_eV_per_atom": -1.137, "energy_above_hull_meV_per_atom": 127, "cohesive_energy_eV_per_atom": 3.04, "band_gap_eV": 0.0, "states_at_fermi_level_per_eV_per_atom": 0.14, "unenhanced_sommerfeld_coefficient_mJ_per_K2_per_mol_of_atoms": 0.33, "density_g_per_cm3": 3.91, "volume_Å3_per_atom": 30.87, "magnetic_order": "none", "formation_energy_with_spin_orbit_eV_per_atom": -1.111, "band_gap_with_spin_orbit_eV": 0.0, "states_at_fermi_level_with_spin_orbit_per_eV_per_atom": 0.14, "dimensions_of_bonding": 2, "is_polar": false, "nearest_neighbours_Å": {"Sn–Cl": 2.47, "Tl–Cl": 3.16}, "neighbours": {"Tl": "8 Cl (2 at 3.16, 4 at 3.23 and 2 at 3.60 Å)", "Sn": "5 Cl (4 at 2.47 to 2.65 and 1 at 3.07 Å)", "Cl1": "2 Sn at 2.47 and 3.07 Å and 1 Tl at 3.16 Å", "Cl2": "2 Sn at 2.65 Å (162° apart) and 1 Tl at 3.60 Å", "Cl3": "1 Sn at 2.48 Å and 2 Tl at 3.23 Å"}, "lowest_mixture_of_other_formulas": [{"formula": "SnCl2", "space_group": "Pnma", "share_of_atoms": 0.5, "formation_energy_eV_per_atom": -1.218, "structure_is_from": "the Materials Project"}, {"formula": "Tl2SnCl6", "space_group": "Fm-3m", "share_of_atoms": 0.5, "formation_energy_eV_per_atom": -1.31, "structure_is_from": "the Materials Project"}], "energy_above_that_mixture_meV_per_atom": 127}, "structure": {"cell": {"a": 12.559, "b": 5.226, "c": 9.827, "beta": 120.52}, "sites": [["Tl", "2a", 0, 0, 0], ["Sn", "4i", 0.1972, 0, 0.6675], ["Cl", "4i", 0.007, 0, 0.6826], ["Cl", "4i", 0.2916, 0, 0.3657], ["Cl", "4i", 0.3345, 0, 0.9587]], "relaxed_in": "r²SCAN+rVV10", "before_relaxation": {"source": "a calculated one from the Alexandria database", "space_group": "C2/m", "cell": {"a": 13.303, "b": 5.272, "c": 10.244, "beta": 117.59}, "sites": [["Tl", "2a", 0, 0, 0], ["Sn", "4i", 0.1826, 0, 0.6384], ["Cl", "4i", 0.0154, 0, 0.6893], ["Cl", "4i", 0.306, 0, 0.3992], ["Cl", "4i", 0.3313, 0, 0.904]]}}, "notes_on_the_results": {"notes": ["DFT reaches this structure both by itself and after a learned potential has taken the relaxation's first steps. No distortion of lower symmetry was looked for, except any that an order of spins or orbitals brings, so the crystal may be unstable against one.", "The crystal's relaxation moved far from the starting structure.", "Through its 8 Cl, Tl shares edges with 2 Tl and 4 Sn, and corners with 4 Sn. Through its 5 Cl, Sn shares edges with 2 Tl and 1 Sn, and corners with 2 Tl and 2 Sn (Sn–Cl–Sn 162°).", "The strongest bonds, judged by their lengths, form layers, and the shortest contact between those is Sn–Cl at 3.07 Å.", "No moments survive from a start with parallel spins.", "In our runs, under 1% of the halogen-rich crystals that began from a measured structure were metals without moments. So the real crystal may distort, split its valences or take moments, and have a gap, though HSE06 seldom opened one in such a metal's own structure."]}, "run_times": {"relaxation_and_ground_state": ["The learned potential PET-MAD, first guess at the structure, which DFT may not use (9 atoms): 9 s on 4 vCPUs (AMD EPYC).", "Our DFT code, r²SCAN+rVV10 single point, 4 runs (9 atoms): from 5 s (72 k-points, light settings) to 7 s (30 k-points, spin-polarised) on 4 vCPUs (AMD EPYC), summing to 24 s.", "Our DFT code, r²SCAN+rVV10 relaxation, 9 runs (9 atoms): from 10 s (160 k-points, 8 steps) to 34 s (160 k-points, spin-polarised, 7 steps) on 16 vCPUs, summing to 2.4 min.", "Our DFT code, r²SCAN+rVV10 single point with band energies (9 atoms, 192 k-points, bands at 225 k-points): 10 s on 16 vCPUs (Intel Xeon).", "Our DFT code, r²SCAN+rVV10 single point with density of states (9 atoms, 81 k-points, 648-point k-mesh for the density of states): 12 s on 16 vCPUs (Intel Xeon).", "Our DFT code, r²SCAN+rVV10+SOC single point with density of states (9 atoms, 81 k-points, 648-point k-mesh for the density of states): 17 s on 16 vCPUs (AMD EPYC).", "Together these used 51 vCPU-minutes."]}}